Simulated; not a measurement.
{"formula": "PrCo2P2", "space_group": "I4/mmm", "property": "optical response and colour of a metal", "method": {"name": "r²SCAN", "program": "our DFT code", "known_error": "In our tests on 21 metals, its reflectance near 633 nm missed the measured one by 4 percentage points in the median, but by 19 to 28 in copper, TiN and AuAl₂, and in an earlier test by 38 in VN."}, "notes": ["The spectrum is that of independent particles, without local fields or spin–orbit coupling. The free electrons' damping isn't calculated, but taken as 0.1 eV. The transitions between bands are smeared by 0.1 eV, and their lifetimes, which would smooth peaks and dips, are left out.", "A reflectance is a flat surface's at normal incidence, and the colour is that of its mirror reflection in daylight. They and ε are means over polarisations. The film is free-standing and has that mean ε, and the sunlight is AM1.5G. The sphere is far smaller than the wavelength, and a value for a range is a mean over photon energy.", "These are the figures of the magnetic order that is given, and can change much with that order. The plasma energy and colour can be far off if the moments are false. The 4f electrons of Pr are held in the core, so every transition from or to them is missing.", "The lowest plasmon is taken as the first energy at which ε₁ rises through zero with an ε₂ under 2, or under 5 if that zero is sharp. The strongest peak of energy loss can lie far higher. Over 8 eV ε₁ often grazes zero, so the plasmon can be many eV wide, and another zero could have counted. Its energy hasn't been tested against measurement.", "The remaining notes are on the crystal's structure and ground state.", "Pr is calculated as trivalent, with its 4f electrons held in the core, so their moment and levels are left out. Its PAW file is pslibrary's, regenerated with an added f projector that was set by agreement with VASP.", "r²SCAN puts the magnetic metals Cr, Fe and Co too low in energy beside many of their compounds, so one that has been made can seem unstable, most of all where that element is among its competing phases.", "r²SCAN can give a metal moments that are too large, or that the real one lacks, and can choose the wrong order."], "caution": "The crystal's structure or ground state is in some doubt; see the notes after the results.", "structure": {"cell": {"a": 3.849, "c": 10.407}, "sites": [["Pr", "2a", 0, 0, 0], ["Co", "4d", 0, 0.5, 0.25], ["P", "4e", 0, 0, 0.3545]], "relaxed_in": "r²SCAN", "starting_structure": "a calculated one from the Materials Project"}, "values": {"unscreened_plasma_energy_of_free_electrons_eV": 4.42, "least_unscreened_plasma_energy_over_polarisations_eV": 4.26, "polarisation_of_plasmon_and_onset": "none, as they are those of the mean ε", "lowest_plasmon_eV": 17.42, "interband_onset_eV": null, "reflectance_percent": {"450 nm": 37, "550 nm": 41, "633 nm": 43, "650 nm": 46}, "permittivity_at_633_nm": {"ε1": 1.5, "ε2": 11}, "interband_ε2": {"0.5 eV": 40, "0.75 eV": 40, "1 eV": 27, "1.25 eV": 17, "1.5 eV": 14, "2 eV": 11, "3 eV": 9.8, "5 eV": 11}, "colour_CIELAB": {"L*": 70, "a*": -1, "b*": 5, "C*": 5}, "sunlight_absorbed_by_an_opaque_piece_percent": 47, "daylight_through_a_10_nm_film_percent": 36, "width_of_hyperbolic_range_eV": 0.0, "absorption_of_a_small_sphere_in_water_um2_per_um3": {"400 to 700 nm": 19, "700 to 1350 nm": 7.6}, "mean_interband_ε2_from_800_to_2500_nm": 27}, "ground_state": {"method": "r²SCAN", "program": "our DFT code", "energy_above_hull_meV_per_atom": 1, "magnetic_order_without_4f_moments": "ferromagnetic"}, "notes_on_the_results": {"notes": ["The free electrons' plasma energy is 4.42 eV (4.3 across c and 4.7 along c). The mean ε₁ first rises through zero at 1.85 eV, but with an ε₂ of 11 that is too damped to count as a plasmon. The lowest zero that is sharp, or has little loss, is the plasmon at 17.42 eV.", "Up to 8 eV, the mean ε₂ of the transitions between bands has a local peak of 12 at 5.0 eV. It is already over 1 at 0.3 eV, the lowest energy that is looked at, so no onset is given. A clear window, in which it stays under 1 just above the plasmon, is looked for only where the plasmon lies under 5 eV.", "At 633 nm, by axis, ε is 3.3 + 13i across c and −2.3 + 6.4i along c.", "The absorption of a small sphere of it in water has no strong, clear peak between 0.5 and 5 eV. The sphere's plasmon needs ε₁ near −3.5 and a small ε₂.", "From 5.70 eV to 7.27 eV, ε₁ is negative for one polarisation and positive for another, and that is the widest of several such stretches. But to count as hyperbolic it has to be larger in size than ε₂ in both, and no such range is 0.05 eV wide. Within that stretch it comes nearest at 6.88 eV, where ε is 2.8 + 6.8i across c and −2.6 + 5.2i along c.", "The remaining notes are on the crystal's structure and ground state.", "Learned potentials relaxed some other structures of this formula and put them higher, and DFT didn't calculate them, so one may still be lower."]}, "run_times": {"this_property": ["Our DFT code, r²SCAN single point with independent-particle optics (5 atoms, 1,200 k-points, 39 empty bands, spin-polarised): 27 min on 4 vCPUs (AMD EPYC)."]}}